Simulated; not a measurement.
{"formula": "BaUBr6", "space_group": "Cc", "property": "refractive index and optical absorption", "method": {"name": "r²SCAN+rVV10 by independent particles, moved to HSE06's gap, without excitons, local fields, phonons or spin–orbit coupling", "program": "dft", "known_error": "We have no test on magnets, and in our tests on 54 other crystals with direct gaps over 1.2 eV, it missed the refractive index measured below the gap by 3% on average."}, "notes": ["Spin–orbit coupling, which is left out, splits a partly filled f shell, and may change the gap and this spectrum markedly.", "The onsets share the error of HSE06's gap. We have no test on such magnets, and in our tests on four magnetic dioxides of actinides HSE06 missed the measured gap by 0.3 eV on average.", "The remaining notes are on the crystal's structure and ground state.", "A partly filled 5f shell has several states in r²SCAN, and a calculation can end in one that is up to 0.1 eV per atom above the lowest, with another gap and another ranking of the magnetic orders.", "The ground state's moments on uranium are the spins alone, without the orbital moments that spin–orbit coupling brings. The real moments on uranium, and their order, may be quite different, or they may vanish.", "r²SCAN puts the filled 5f levels of uranium too high and the empty ones too low, so the real gap may be much wider than r²SCAN's, as it was by 1.5 to 2 eV in our tests of three dioxides.", "r²SCAN+rVV10 can choose the wrong magnetic order, or give one to a crystal that really has none."], "caution": "Some of these results are doubtful; see the notes after them.", "values": {"refractive_index_at_long_wavelengths": 1.79, "electronic_permittivity": 3.2, "refractive_index_at_589_nm": 1.82, "refractive_index_at_589_nm_by_polarisation": {"at 31° from c": 1.8, "at 19° from a": 1.83, "along b": 1.84}, "birefringence_at_long_wavelengths": 0.039, "birefringence_at_589_nm": 0.045, "abbe_number": 31, "onset_of_direct_absorption_at_1_per_μm_eV": 3.49, "onset_above_band_gap_eV": 0.45, "onset_of_direct_absorption_at_10_per_μm_eV": 5.5, "direct_absorption_at_589_nm_per_μm": 0, "efficiency_of_an_ideal_solar_cell_0.5_μm_thick_by_direct_absorption_percent": 1.0}, "structure": {"cell": {"a": 7.825, "b": 12.887, "c": 12.254, "beta": 101.87}, "sites": [["Ba", "4a", 0, 0.0778, 0], ["U", "4a", 0.0288, 0.4178, 0.0857], ["Br", "4a", 0.0821, 0.4127, 0.457], ["Br", "4a", 0.1857, 0.2937, 0.9469], ["Br", "4a", 0.2038, 0.1236, 0.4487], ["Br", "4a", 0.3748, 0.448, 0.215], ["Br", "4a", 0.3551, 0.0559, 0.1944], ["Br", "4a", 0.459, 0.256, 0.6981]], "relaxed_in": "r²SCAN+rVV10", "starting_structure": "a guess, made by putting other elements into another crystal's structure, and relaxing or resizing it with learned potentials"}, "ground_state": {"method": "r²SCAN+rVV10", "program": "dft", "energy_above_hull_meV_per_atom": 49, "magnetic_order": "antiferromagnetic", "kind_of_order_is_decided_in_this_method": false}, "notes_on_the_results": {"notes": ["Every transition is moved up by 2.08 eV, which makes the least direct gap 3.05 eV, as in HSE06. That is also its band gap, to within 0.02 eV.", "The transition across r²SCAN+rVV10's least direct gap is forbidden or nearly so: its Kane energy 2|p|²/m is under 0.01 eV. No transition at that point up to 3.0 eV higher has a mean Kane energy of 1 eV.", "Direct absorption that is under 1 per μm, but can still matter in a thick piece, begins at the least direct gap of 3.05 eV.", "Some polarisation reaches 1 per μm at 3.08 eV, and each has done so by 4.34 eV. But they don't all reach it at once until 4.71 eV.", "Up to 10 eV, the mean ε₂, smoothed by 0.1 eV, has peaks of 2.4 at 5.7 eV and 3.9 at 8.1 eV.", "Sunlight (AM1.5G) offers 1.7 mA/cm² above the band gap of 3.04 eV, of which a film 500 nm thick on a mirror, with no reflection at its front, absorbs 0.4. With only the radiative loss of a perfect absorber with that gap, a film's efficiency would be 1.0%. That is as uncertain as the absorption near the edge.", "The shift exceeds the gap that it corrects, so the strength of the absorption near the edge is uncertain. Where that absorption is strong, the index is uncertain too, even at long wavelengths. In a magnet one shift for all transitions is crude, and those within an ion's own shell, which colour many such crystals, are missing. Its magnetic order, with its orbitals, has less symmetry than the given structure, and so adds to any difference between polarisations. Domains, or warmth, would average that part out. With uranium, spin–orbit coupling could lower the edge by anything from almost nothing to about 1.2 eV, and no value from this spectrum is corrected for that. If p, d or f levels of uranium form a band edge, spin–orbit coupling mixes them, which can brighten a weak or forbidden transition, though not one that parity forbids, and can shrink the spread between polarisations. r²SCAN+rVV10 misplaces the f levels of uranium, so the transitions from or to them are unreliable.", "The remaining notes are on the crystal's structure and ground state.", "The crystal's relaxation moved far from the starting structure.", "The crystal's strongest bonds, judged by their lengths, formed layers before its relaxation, and now form a three-dimensional network."]}, "run_times": {"this_property": ["HSE06 single point with band energies, 2 runs (32 atoms, 9 k-points, bands at 7 k-points, spin-polarised): 2.2 to 3.7 h each on 32 vCPUs (Intel Xeon).", "PBEsol+U single point, with its SCF unconverged, 2 runs (32 atoms, 4 k-points, spin-polarised): 6.5 to 13 min each on 4 vCPUs (Intel Xeon).", "PBEsol+U single point (32 atoms, 4 k-points, spin-polarised): 3.7 min on 16 vCPUs (Intel Xeon).", "PBEsol+U single point (32 atoms, 4 k-points, spin-polarised): 87 s on 4 vCPUs (Intel Xeon).", "PBEsol+U search for the lowest filling of the orbitals (32 atoms, 4 k-points, spin-polarised, light settings): 15 min on 4 vCPUs (Intel Xeon).", "r²SCAN+rVV10 single point with independent-particle optics, with its SCF unconverged, 3 runs (32 atoms, 42 k-points, spin-polarised): from 48 min (1 k-point for the optics, 123 empty bands) to 2.3 h (270 empty bands) on 16 vCPUs (Intel Xeon), summing to 4.3 h.", "r²SCAN+rVV10 single point with independent-particle optics, 2 runs (32 atoms, 42 k-points, spin-polarised): 32 min (1 k-point for the optics, 123 empty bands) and 92 min (270 empty bands, k·p interpolation between the k-points) on 32 vCPUs.", "Together these used 327 vCPU-hours."]}}